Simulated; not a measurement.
{"formula": "CuInHfSe3", "space_group": "Cmcm", "property": "band gap", "method": {"name": "HSE06, without phonons or spin–orbit coupling, but for the values that name the coupling", "program": "dft", "known_error": "In our tests on nine compounds of Cu with an early transition metal, HSE06 was usually too wide, by 0.3 eV on average, and in two such oxides of Ag it was within 0.25."}, "notes": ["The change that spin–orbit coupling makes to the gap is from HSE06 made self-consistent with it."], "values": {"band_gap_eV": 1.14, "gap_type": "direct", "valence_top_at": "Γ", "conduction_bottom_at": "Γ", "least_direct_gap_eV": 1.14, "band_gap_with_spin_orbit_eV": 1.09, "gap_type_with_spin_orbit": "indirect", "least_direct_gap_with_spin_orbit_eV": 1.12}, "structure": {"cell": {"a": 3.826, "b": 14.474, "c": 10.104}, "sites": [["Cu", "4c", 0, 0.4624, 0.25], ["In", "4c", 0, 0.747, 0.25], ["Hf", "4a", 0, 0, 0], ["Se", "4c", 0, 0.0669, 0.25], ["Se", "8f", 0, 0.3731, 0.0497]], "relaxed_in": "r²SCAN", "starting_structure": "a calculated one from the Open Quantum Materials Database"}, "ground_state": {"method": "r²SCAN", "program": "dft", "energy_above_hull_meV_per_atom": 74, "band_gap_eV": 0.74, "band_gap_with_spin_orbit_eV": 0.69, "magnetic_order": "none"}, "run_times": {"this_property": ["HSE06 single point with band energies (12 atoms, 81 k-points, bands at 6 k-points): 39 s on 16 vCPUs (AMD EPYC).", "HSE06 single point, 2 runs (12 atoms): 17 s (20 k-points) and 41 s (81 k-points) on 16 vCPUs (AMD EPYC).", "HSE06+SOC single point (12 atoms, 20 k-points): 1.7 min on 16 vCPUs (AMD EPYC).", "Together these used 54 vCPU-minutes."]}}